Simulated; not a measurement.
{"formula": "Ac2UAs2N2", "space_group": "C2/m", "property": "refractive index and optical absorption", "method": {"name": "r²SCAN by independent particles, moved to HSE06's gap, without excitons, local fields, phonons or spin–orbit coupling", "program": "dft", "known_error": "In our tests on 54 crystals with direct gaps over 1.2 eV, it missed the refractive index measured below the gap by 3% on average, while Abbe numbers were about a quarter too high, and absorption near the edge was often only half the measured."}, "notes": ["The onsets share the error of HSE06's gap. In our three tests on gaps that end in an empty f level, HSE06 without spin–orbit coupling lay 0 to 1.1 eV above the measured optical gap.", "Coordinates of k are in the reciprocal axes of the conventional cell.", "The remaining notes are on the crystal's structure and ground state.", "In our tests against measurement, r²SCAN bound U₂N₃ too strongly, by 0.12 to 0.15 eV per atom, though it had UN's formation energy right."], "caution": "Some of these results are doubtful; see the notes after them.", "values": {"refractive_index_at_long_wavelengths": 3.18, "electronic_permittivity": 10.1, "refractive_index_at_589_nm": 3.85, "refractive_index_at_589_nm_by_polarisation": {"nearly perpendicular to the bc plane": 3.37, "at 9° from c": 3.94, "along b": 4.26}, "birefringence_at_long_wavelengths": 0.319, "birefringence_at_589_nm": 0.899, "abbe_number": null, "onset_of_direct_absorption_at_1_per_μm_eV": 1.66, "onset_above_band_gap_eV": 0.38, "onset_of_direct_absorption_at_10_per_μm_eV": 1.76, "direct_absorption_at_589_nm_per_μm": 22, "efficiency_of_an_ideal_solar_cell_0.5_μm_thick_by_direct_absorption_percent": 21.1}, "structure": {"cell": {"a": 12.183, "b": 4.202, "c": 7.384, "beta": 120.47}, "sites": [["Ac", "4i", 0.1883, 0, 0.7208], ["U", "2a", 0, 0, 0], ["As", "4i", 0.4465, 0, 0.6911], ["N", "4i", 0.1752, 0, 0.0753]], "relaxed_in": "r²SCAN", "starting_structure": "a calculated one from the Alexandria database"}, "ground_state": {"method": "r²SCAN", "program": "dft", "energy_above_hull_meV_per_atom": 12, "magnetic_order": "none"}, "notes_on_the_results": {"notes": ["Every transition is moved up by 0.70 eV, which makes the least direct gap 1.66 eV, as in HSE06. The band gap in HSE06 is 1.28 eV, and without phonons nothing is absorbed between the two.", "The transition across r²SCAN's least direct gap, at a point near k = (1, 0.33, 0), is weak: its Kane energy 2|p|²/m is 0.32 eV, as a mean over polarisations. The first transition at that point whose mean Kane energy is 1 eV or more lies 2.95 eV higher. But absorption is strong just above that gap, so the transition across the least direct gap doesn't describe the edge.", "Some polarisation reaches 1 per μm at 1.66 eV, and at 1.82 eV all of them do, a spread of 0.16 eV. The first polarisation lies at 5° from c and the last perpendicular to the bc plane, 85° apart.", "Up to 9 eV, the mean ε₂, smoothed by 0.1 eV, has peaks of 8.7 at 2.4 eV and 10 at 5.8 eV.", "Light of 589 nm lies above the direct gap, so the index there is the real part of a complex one, which we haven't tested and which can change fast with the wavelength. The mean index doesn't rise from 656 nm to 486, where it is 3.86 and 3.08, so it has no Abbe number.", "Sunlight (AM1.5G) offers 36.3 mA/cm² above the band gap of 1.28 eV, of which a film 500 nm thick on a mirror, with no reflection at its front, absorbs 23.6 by direct transitions. With only the radiative loss of a perfect absorber with that gap, a film's efficiency would be 21.1%. With so indirect a gap a real film also absorbs with a phonon's help, as silicon does, and could be far more efficient.", "With an empty 5f shell, the real absorption can begin far under HSE06's gap. UO₃'s begins about 1 eV under it (Wei et al., Chem. Sci. 16, 6744, 2025), and uranyl salts absorb from 2.5 eV (Skrodzki et al., Sci. Rep. 8, 11629, 2018), though our HSE06 gives UO₂F₂ a gap of 5.0 eV. If p, d or f levels of uranium form a band edge, spin–orbit coupling mixes them, which can brighten a weak or forbidden transition, though not one that parity forbids, and can shrink the spread between polarisations. r²SCAN misplaces the f levels of uranium, so the transitions from or to them are unreliable.", "Spin–orbit coupling, which is left out, narrows the least direct gap by 0.16 eV, and may move the onsets by as much.", "The remaining notes are on the crystal's structure and ground state.", "At its size, the gap in r²SCAN is typically 20 to 40% too narrow, by our tests, and can be under half the real one."]}, "run_times": {"this_property": ["HSE06 single point with band energies (7 atoms, 108 k-points, bands at 6 k-points): 7.7 min on 16 vCPUs (Intel Xeon).", "HSE06 single point (7 atoms, 108 k-points): 1.7 min on 16 vCPUs (Intel Xeon).", "r²SCAN single point with independent-particle optics, 2 runs (7 atoms, 200 k-points): 33 s (1 k-point for the optics, 47 empty bands) and 5.9 min (67 empty bands, k·p interpolation between the k-points) on 4 vCPUs.", "Together these used 3.0 vCPU-hours."]}}